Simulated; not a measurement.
{"formula": "CaSn(BO3)2", "space_group": "R-3", "property": "point defect", "of": {"defect": "N on O's site"}, "method": {"name": "HSE06 supercell at one k-point, with the atoms held where r²SCAN left them after a search in PBEsol, and corrected for its size", "program": "VASP 6.6.1, with our DFT code for the band gap and the permittivities, and pydefect 0.10.1 for the correction"}, "notes": ["Charges from +3 to −1 were calculated, in a supercell of 80 atoms whose images lie 9.7 Å apart. There, at one mean-value k-point, away from Γ, VASP relaxed 16 defect structures with PBEsol, and then, with r²SCAN, the best at each charge that the defect held. A relaxation stops, often at its first step in the second functional, once it is predicted to gain under 4 meV more in the first or 8 meV in the second, and that gain is counted. One that runs out of steps may have up to 50 meV left. The size correction (after Kumagai and Oba) uses a static permittivity of 7.6 to 9.0 by axis.", "Only the nearest neighbours are listed, so longer bonds may be left out.", "The remaining notes are on the crystal's structure and ground state.", "The gap in r²SCAN is typically 20 to 30% too narrow, by our tests."], "caution": "Some of these results are doubtful; see the notes after them.", "structure": {"cell": {"a": 4.868, "c": 16.104}, "sites": [["Ca", "3a", 0, 0, 0], ["Sn", "3b", 0, 0, 0.5], ["B", "6c", 0, 0, 0.2396], ["O", "18f", 0.0292, 0.7331, 0.2419]], "relaxed_in": "r²SCAN", "starting_structure": "a measured one from the Crystallography Open Database"}, "values": {"host_band_gap_eV": 5.88, "stable_charges": [2, 1, 0, -1], "transition_levels": [{"charges": "+2/+1", "above_valence_band_eV": 1.09, "below_conduction_band_eV": 4.79}, {"charges": "+1/0", "above_valence_band_eV": 1.78, "below_conduction_band_eV": 4.1}, {"charges": "0/-1", "above_valence_band_eV": 3.15, "below_conduction_band_eV": 2.73}]}, "ground_state": {"method": "r²SCAN", "program": "our DFT code", "energy_above_hull_meV_per_atom": 0, "magnetic_order": "none"}, "notes_on_the_results": {"notes": ["VASP then ran HSE06 on five of the defect's structures and on the perfect cell, with the atoms held. Those are the states that were stable in r²SCAN or might become so, and the hybrid hasn't tested any other charge. The valence-band top is the perfect cell's highest level, moved by r²SCAN's step from its k-point to the true top, and the gap of 5.9 eV is HSE06's by our DFT code. These values leave out spin–orbit coupling, which hardly changes the ground state's gap.", "As the Fermi level rises through the gap, the defect's charge goes from +2 to +1, then 0, then −1. (+2/+1) lies 1.09 eV above the valence-band top and 4.79 eV below the conduction-band bottom. (+1/0) lies 1.78 eV above the valence-band top and 4.10 eV below the conduction-band bottom. (0/−1) lies 3.15 eV above the valence-band top and 2.73 eV below the conduction-band bottom.", "Counting from the valence-band top, the study from r²SCAN's energies, in the same gap, has (+2/+1) at 1.11 eV; (+1/0) at 1.53 eV; (0/−1) at 3.18 eV.", "At a charge of −1, it has 1 B at 1.39 Å and 1 Sn at 1.99 Å, where O had 1 B at 1.38 Å and 1 Sn at 2.06 Å. At a charge of 0, with one unpaired electron and 81% of the atoms' spin on one N, it has 1 B at 1.44 Å and 1 Sn at 2.10 Å, where O had 1 B at 1.38 Å and 1 Sn at 2.06 Å. At a charge of +1, it has 1 B at 1.46 Å, 1 O at 1.51 Å and 1 Sn at 2.14 Å, where O had 1 B at 1.38 Å and 1 Sn at 2.06 Å, and lies 0.7 Å off the site, and one O atom has moved 0.9 Å towards the defect's site. At a charge of +2, with one unpaired electron and 63% of the atoms' spin on one N, it has 1 O at 1.37 Å, 1 B at 1.52 Å and 1 Sn at 2.24 Å, where O had 1 B at 1.38 Å and 1 Sn at 2.06 Å, and lies 0.9 Å off the site, and one O atom has moved 0.8 Å towards the defect's site.", "At a charge of +3, HSE06 leaves a force of 1.1 eV/Å, net of any in the perfect cell, on an atom of a localised state that misses being stable by 0.20 eV, so that state might gain up to some tenths of an eV by relaxing.", "HSE06 often makes so wide a gap too narrow, by a few tenths of an eV or, in the widest, by over 2 eV, so levels may lie further from one edge or both than is given, and one just inside the true gap may be missed."], "on_the_method": {"known_error": "Only two deep acceptors' levels were checked, which were 0.06 and 0.13 eV deeper than measured."}}, "run_times": {"this_property": ["Our DFT code, r²SCAN single point (10 atoms, 98 k-points): 6 s on 4 vCPUs (AMD EPYC).", "Our DFT code, HSE06 single point (10 atoms, 4×4×4 k-mesh): 11 s on 16 vCPUs (AMD EPYC).", "Our DFT code, r²SCAN single point with band energies (10 atoms, 196 k-points, bands at 4 k-points): 8 s on 4 vCPUs (AMD EPYC).", "Our DFT code, r²SCAN DFPT Γ-point phonons, permittivity and Born charges with their ground state (10 atoms, 98 k-points, further k-points of its own for the field's response): 12 s on 16 vCPUs (AMD EPYC).", "pydefect, finite-size charge corrections, 22 runs: 2 to 3 s each on 4 vCPUs, summing to 52 s.", "Its runs, timed or not, include those on the perfect crystal, and the semilocal search for the defect's structures."]}}